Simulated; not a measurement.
{"formula": "CaLa5Y6", "space_group": "C2/m", "property": "Bader charges", "method": {"name": "r²SCAN, with Bader's analysis of the density", "program": "our DFT code", "known_error": "In our tests on over 100 crystals, our DFT code's and VASP's mean charges of an element differed by 0.01 e in the median, and by about 0.3 e at most, in perchlorates, where our DFT code's match a calculation with all the electrons."}, "notes": ["Sites are numbered by element in the order of the structure's list, and are given only where an element's atoms differ by 0.05 e or more.", "A Bader charge is not an oxidation state: in a salt it's usually smaller, and in an alloy it also counts how the atoms share the space.", "Our own script averages the atoms' charges, and gives any maximum of the density on a bond between two like atoms of a non-metal or metalloid to those atoms.", "The remaining notes are on the crystal's structure and ground state.", "r²SCAN can give a metal moments that are too large, or that the real one lacks, and can choose the wrong order."], "caution": "Some of these results are doubtful; see the notes after them.", "values": {"mean_charges_e": null}, "structure": {"cell": {"a": 12.317, "b": 11.11, "c": 6.407, "beta": 100.04}, "sites": [["Ca", "2a", 0, 0, 0], ["La", "2d", 0, 0.5, 0.5], ["La", "4g", 0, 0.3383, 0], ["La", "4h", 0, 0.1676, 0.5], ["Y", "4i", 0.2484, 0, 0.746], ["Y", "8j", 0.2459, 0.3321, 0.7474]], "relaxed_in": "r²SCAN", "starting_structure": "a calculated one from the Alexandria database"}, "ground_state": {"method": "r²SCAN", "program": "our DFT code", "energy_above_hull_meV_per_atom": 44, "magnetic_order": "antiferromagnetic"}, "notes_on_the_results": {"notes": ["A run for this analysis departs from the ground state's: the energy differs by over 25 meV per atom and a moment differs by 0.24 μB. So one of the two isn't converged, or they are in different states. For that reason its figures, which follow, don't count as the crystal's values.", "Bader charges, in e, as each element's mean: Ca +1.06, La −0.18 and Y −0.02.", "The density has maxima away from the nuclei, whose 0.04 electrons per formula unit belong to no atom.", "Where an element's atoms differ, their charges by site are: La1 −0.02, La2 −0.14 and La3 −0.30.", "The atoms' regions have mean volumes, in Å³, of: Ca 18.6, La 39.5 and Y 35.9."]}, "run_times": {"this_property": ["Our DFT code, r²SCAN single point with Bader charges, 2 runs (12 atoms, 216 k-points, spin-polarised): 9.3 to 10 min each on 16 vCPUs (AMD EPYC)."]}}